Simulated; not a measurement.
{"formula": "Al(OH)2I·2H2O", "space_group": "C2/c", "property": "Bader charges", "method": {"name": "r²SCAN+rVV10, with Bader's analysis of the density", "program": "our DFT code", "known_error": "In our tests on over 100 crystals, our DFT code's and VASP's mean charges of an element differed by 0.01 e in the median, and by about 0.3 e at most, in perchlorates, where our DFT code's match a calculation with all the electrons."}, "notes": ["Sites are numbered by element in the order of the structure's list, and are given only where an element's atoms differ by 0.05 e or more.", "A Bader charge is not an oxidation state: in a salt it's usually smaller, and in an alloy it also counts how the atoms share the space.", "Our own script averages the atoms' charges, and gives any maximum of the density on a bond between two like atoms of a non-metal or metalloid to those atoms.", "The values leave out spin–orbit coupling.", "The remaining notes are on the crystal's structure and ground state.", "The gap in r²SCAN+rVV10 is typically 20 to 30% too narrow, by our tests.", "With spin–orbit coupling a gap in r²SCAN+rVV10 is usually too narrow, so it needn't be nearer the real one than the gap without."], "structure": {"cell": {"a": 9.546, "b": 13.448, "c": 5.171, "beta": 121.73}, "sites": [["Al", "4e", 0, 0.0489, 0.25], ["O", "8f", 0.122, 0.0396, 0.6691], ["O", "8f", 0.1388, 0.1605, 0.2743], ["H", "8f", 0.0899, 0.2127, 0.1187], ["H", "8f", 0.2239, 0.072, 0.8126], ["H", "8f", 0.2454, 0.1457, 0.2997], ["I", "4e", 0, 0.6468, 0.25]], "relaxed_in": "r²SCAN+rVV10", "starting_structure": "a calculated one from the Alexandria database"}, "values": {"mean_charges_e": {"Al": 2.61, "O": -1.39, "H": 0.6, "I": -0.67}, "charges_of_unlike_sites_e": {"O1": -1.49, "O2": -1.3}, "mean_basin_volumes_Å3": {"Al": 3.1, "O": 16.7, "H": 2.4, "I": 55.8}}, "ground_state": {"method": "r²SCAN+rVV10", "program": "our DFT code", "energy_above_hull_meV_per_atom": 0, "magnetic_order": "none"}, "run_times": {"this_property": ["Our DFT code, r²SCAN+rVV10 single point with Bader charges (24 atoms, 135 k-points): 8 s on 16 vCPUs (Intel Xeon)."]}}